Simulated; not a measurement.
{"formula": "Ta2Ni3Al", "space_group": "P6_3/mmc", "property": "magnetic ground state among collinear orders", "method": {"name": "r²SCAN", "program": "dft", "known_error": "On metals of V to Ni other than oxides and halides in our tests, it told rightly whether a magnet has a net moment or is an antiferromagnet in 82 of 96, made strong magnets' net moments 14% too large on average, and gave moments to 13 of 22 that have no magnetic order. Its competing phases and elements may have used any of our builds. Put on one zero, their energies agreed within 0.13 meV per atom in nine of ten, but about one magnetic run in fifty ended in another state."}, "notes": ["The moments are spins alone, and a site's is that within a sphere whose radius is about 0.4 of its atom's shortest bond.", "The values with spin–orbit coupling rest on a further run, with no atom moved and the spins started along c. All the others leave it out.", "The polarisation is averaged over about 0.1 eV.", "Moments that are too large can reverse the polarisation's sign, as they do in iron.", "In our tests r²SCAN made most magnetic metals' net moments too large, a few by over half. A weak moment can be several times too large, and even a large one may not be real.", "The magnetic orders were compared without spin–orbit coupling, which is strong on Ta, and can change which is lowest."], "caution": "Some of these results are doubtful; see the notes after them.", "structure": {"cell": {"a": 4.871, "c": 7.722}, "sites": [["Ta", "4f", "1/3", "2/3", 0.0643], ["Ni", "6h", 0.8289, 0.6578, 0.25], ["Al", "2a", 0, 0, 0]], "relaxed_in": "r²SCAN", "starting_structure": "a calculated one from the Alexandria database"}, "values": {"magnetic_order": "ferromagnetic", "kind_of_order_is_decided_in_this_method": true, "net_moment_μB_per_formula_unit": 2.33, "magnetisation_T": 0.34, "site_moments_μB": {"Ta": 0.45, "Ni": 0.39}, "spin_polarisation_at_fermi_level_percent": 51, "with_spin_orbit": {"sizes_of_spin_moments_μB": {"Ta": 0.43, "Ni": 0.39}, "net_spin_moment_μB_per_formula_unit": 2.28}, "without_it_on_the_same_k_points": {"sizes_of_spin_moments_μB": {"Ta": 0.44, "Ni": 0.39}, "net_spin_moment_μB_per_formula_unit": 2.31}, "list_of_orders": [{"order": "parallel spins", "energy_meV_per_magnetic_atom": 0}, {"order": "spins opposed in 1/3 of the Ta–Ta pairs at 2.98 Å (0.3 μB on Ta and 0.2 μB on only 1/3 of the Ni)", "energy_meV_per_magnetic_atom": 8.1}, {"order": "spins opposed in all of the Ta–Ta pairs at 2.98 Å (0.3 μB on Ta and 0.1 μB on Ni)", "energy_meV_per_magnetic_atom": 9.0}, {"order": "spins opposed in 2/3 of the Ta–Ta pairs at 2.98 Å (0.3 μB on Ta and 0.1 μB on Ni)", "energy_meV_per_magnetic_atom": 9.5}]}, "ground_state": {"method": "r²SCAN", "program": "dft", "energy_above_hull_meV_per_atom": 37}, "notes_on_the_results": {"notes": ["By their coarse meshes of k-points, the list's energies can be several meV off.", "DFT often gives a metal weak moments that the real one lacks, so this one's may not be real.", "This is the lowest state found from 11 collinear starts. The list's distances and energies, per Ta or Ni atom, are from rougher runs with fewer k-points, on the structure relaxed from parallel spins. With the two compared states relaxed and with the full k-points, the best other state lies 7.8 meV per Ta or Ni atom higher. The list leaves out the state without moments, which lies at +22."]}}